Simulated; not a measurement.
{"formula": "Mg3TiPd12", "space_group": "P4/mmm", "property": "orbital make-up of the electronic states", "method": {"name": "r²SCAN, with Löwdin's projections of the states", "program": "our DFT code", "known_error": "In our tests on 61 crystals, our DFT code and VASP agreed within 0.05 eV on a centre and 1 point on a share nine times in ten, but another choice of orbitals often changes a share by 10 to 60% of itself, and typically moves a centre by 0.1 eV, or by 0.3 for an early metal's d and 0.7 for a metal's p."}, "notes": ["Our DFT code projects the states on free atoms' orbitals, made orthogonal by Löwdin's method, and our own script averages over energy, so counts and shares are approximate.", "A shell's centre is the mean energy of the middle 80% of its filled states, over all its element's atoms, and its marks are the means around their 10% and 90% points. Its count includes its share of the bonds, so a formally empty shell has one too.", "Energies are from the Fermi level, and states are counted down to −12 eV, or −17 for Ti 3d. A shell may have gaps between its marks, so its centre is a mean and needn't be a level. Weight in a distant band can pull a mark far out, and the centre too.", "Densities of states are of both spins, and are converged to about 5%, except beside narrow peaks and in dips. Those at the Fermi level are averaged over about 0.1 eV, so beside a steep edge they take in its tail.", "The rest of the states lies in shells that aren't named, such as most elements' outer s, or in no orbital, as between the atoms. Most metals' empty p shells aren't projected on, so their neighbours' counts and shares take in part of that weight."], "values": {"filled_shells": {"Ti 3d": {"electrons_per_atom": 2.6, "centre_eV": -2.53, "lower_mark_eV": -4.8, "upper_mark_eV": -0.3}, "Pd 4d": {"electrons_per_atom": 9.4, "centre_eV": -2.69, "lower_mark_eV": -4.5, "upper_mark_eV": -0.8}}, "states_at_the_fermi_level_per_eV_per_atom": 0.91, "mean_states_per_eV_per_atom_in_ranges_from_the_fermi_level": {"−1.5 to 0 eV": 1.21, "−0.3 to 0 eV": 1.04, "0 to 0.3 eV": 0.64, "0 to 1.5 eV": 0.42}, "shares_at_the_fermi_level_percent": {"Pd 4d": 72, "Ti 3d": 6, "the rest": 22}, "states_at_the_fermi_level_per_eV_per_atom_of_its_element": {"Ti 3d": 0.95, "Pd 4d": 0.87}}, "structure": {"cell": {"a": 3.919, "c": 15.714}, "sites": [["Mg", "1a", 0, 0, 0], ["Mg", "2g", 0, 0, 0.2507], ["Ti", "1b", 0, 0, 0.5], ["Pd", "1c", 0.5, 0.5, 0], ["Pd", "1d", 0.5, 0.5, 0.5], ["Pd", "2h", 0.5, 0.5, 0.2525], ["Pd", "4i", 0, 0.5, 0.1258], ["Pd", "4i", 0, 0.5, 0.3796]], "relaxed_in": "r²SCAN", "starting_structure": "a calculated one from the Alexandria database"}, "ground_state": {"method": "r²SCAN", "program": "our DFT code", "energy_above_hull_meV_per_atom": 10, "magnetic_order": "none"}, "notes_on_the_results": {"notes": ["Within 1.5 eV of the Fermi level the density of states, per eV and atom and averaged over about 0.1 eV, is highest (2.29) at the lower end of that range. Within 1.5 eV of the Fermi level it is lowest (0.17) at +0.75 eV."]}, "run_times": {"this_property": ["Our DFT code, r²SCAN single point with density of states (16 atoms, 243 k-points, 1,445-point k-mesh for the density of states): 29 s on 16 vCPUs (AMD EPYC)."]}}